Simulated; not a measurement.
{"formula": "Li2HPO3·H2O", "space_group": "P2_1/c", "property": "point defect", "of": {"defect": "interstitial H"}, "method": {"name": "HSE06 supercell at one k-point, with the atoms held where r²SCAN+rVV10 left them after a search in PBEsol, and corrected for its size", "program": "VASP 6.6.1, with our DFT code for the band gap and the permittivities, and pydefect 0.10.1 for the correction", "known_error": "Hydrogen's levels were 0.09 eV from measured ones on average in eight semiconductors, though in wide gaps it came out deep where a shallow state is also seen."}, "notes": ["Charges from +1 to −1 were calculated, in a supercell of 160 atoms whose images lie 10.0 Å apart. There, at one mean-value k-point, away from Γ, VASP relaxed eleven defect structures with PBEsol, and then, with r²SCAN+rVV10, the best at each charge that the defect held. A relaxation stops, often at its first step in the second functional, once it is predicted to gain under 4 meV more in the first or 8 meV in the second, and that gain is counted. One that runs out of steps may have up to 50 meV left. The size correction (after Kumagai and Oba) uses a static permittivity of 4.0 to 5.9 by axis.", "Only its likeliest places were calculated, so a lower one may have been missed. Only the nearest neighbours are listed, so longer bonds may be left out.", "The remaining notes are on the crystal's structure and ground state.", "The gap in r²SCAN+rVV10 is typically 20 to 30% too narrow, by our tests."], "caution": "Some of these results are doubtful; see the notes after them.", "structure": {"cell": {"a": 4.985, "b": 8.975, "c": 16.646, "beta": 93.41}, "sites": [["Li", "4e", 0.1771, 0.1478, 0.0468], ["Li", "4e", 0.1887, 0.6796, 0.6114], ["Li", "4e", 0.3047, 0.6686, 0.9461], ["Li", "4e", 0.3069, 0.1569, 0.4399], ["H", "4e", 0.0755, 0.7358, 0.2511], ["H", "4e", 0.2271, 0.0111, 0.8078], ["H", "4e", 0.2271, 0.0632, 0.288], ["H", "4e", 0.3062, 0.0225, 0.6818], ["H", "4e", 0.2884, 0.0802, 0.1984], ["H", "4e", 0.3886, 0.7341, 0.2426], ["P", "4e", 0.2002, 0.0113, 0.602], ["P", "4e", 0.3023, 0.0019, 0.8905], ["O", "4e", 0.1054, 0.5066, 0.8952], ["O", "4e", 0.18, 0.6394, 0.4222], ["O", "4e", 0.185, 0.1425, 0.9276], ["O", "4e", 0.2238, 0.7112, 0.7281], ["O", "4e", 0.2623, 0.1378, 0.2473], ["O", "4e", 0.3021, 0.1481, 0.5581], ["O", "4e", 0.3106, 0.6331, 0.0671], ["O", "4e", 0.3907, 0.0002, 0.1028]], "relaxed_in": "r²SCAN+rVV10", "starting_structure": "a calculated one from the Materials Project"}, "values": {"host_band_gap_eV": 7.91, "stable_charges": [1, -1], "transition_levels": [{"charges": "+1/-1", "above_valence_band_eV": 4.6, "below_conduction_band_eV": 3.31}]}, "ground_state": {"method": "r²SCAN+rVV10", "program": "our DFT code", "energy_above_hull_meV_per_atom": 18, "magnetic_order": "none"}, "notes_on_the_results": {"notes": ["VASP then ran HSE06 on four of the defect's structures and on the perfect cell, with the atoms held. Those are the states that were stable in r²SCAN or might become so, and the hybrid hasn't tested any other charge. The valence-band top is the perfect cell's highest level, moved by r²SCAN's step from its k-point to the true top, and the gap of 7.9 eV is HSE06's by our DFT code.", "As the Fermi level rises through the gap, the defect's charge goes from +1 to −1. (+1/−1) lies 4.60 eV above the valence-band top and 3.31 eV below the conduction-band bottom. It takes more than one electron at once (negative U), and there the charge 0 lies 0.88 eV higher.", "Counting from the valence-band top, the study from r²SCAN+rVV10's energies, in the same gap, has (+1/−1) at 4.38 eV.", "At a charge of +1, it has 1 O at 0.99 Å, and one Li atom has moved 0.8 Å away from it. At a charge of −1, it has 1 H at 0.76 Å, and 2 H atoms have moved 0.9 to 1.1 Å off their sites.", "At a charge of −1, HSE06 leaves a force of 0.7 eV/Å, net of any in the perfect cell, on an atom, so that state might gain up to some tenths of an eV by relaxing.", "In r²SCAN+rVV10 the lowest state at a charge of −1 came from the proton's own structure, and lies 0.86 eV below the best from the other starting structures.", "HSE06 often makes so wide a gap too narrow, by a few tenths of an eV or, in the widest, by over 2 eV, so levels may lie further from one edge or both than is given, and one just inside the true gap may be missed."]}, "run_times": {"this_property": ["Our DFT code, r²SCAN single point, 2 runs (80 atoms): 9 s (16 k-points) and 26 s (60 k-points) on 16 vCPUs (AMD EPYC).", "Our DFT code, r²SCAN single point with band energies, 3 runs (80 atoms): from 11 s (16 k-points, bands at 5 k-points) to 33 s (16 k-points, bands at 44 k-points) on 16 vCPUs (AMD EPYC), summing to 57 s.", "Our DFT code, HSE06 single point with band energies (80 atoms, 8 k-points, bands at 2 k-points): 3.5 min on 32 vCPUs (AMD EPYC).", "Our DFT code, r²SCAN DFPT Γ-point phonons, permittivity and Born charges with their ground state (80 atoms, 16 k-points, further k-points of its own for the field's response): 4.7 min on 16 vCPUs (AMD EPYC).", "pydefect, finite-size charge corrections, 17 runs: 2 to 4 s each on 4 vCPUs, summing to 49 s.", "Its runs, timed or not, include those on the perfect crystal, and the semilocal search for the defect's structures."]}}